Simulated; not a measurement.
{"formula": "Tl2BiP2S7", "space_group": "C2/c", "property": "relaxed structure and ground state", "method": {"name": "PBE", "program": "dft", "in_general": "The crystal is relaxed with density functional theory in a plane-wave PAW code, using PBE, a GGA functional, with spin. DFT starts from a learned potential's guess (PET-MAD or PET-OMat) where that lies near the starting structure, and from the starting structure too where the guess goes far. A few collinear magnetic orders are tried wherever a moment survives, and the relaxation keeps the starting symmetry unless such an order lowers it. All this is at 0 K, for perfectly ordered crystals, without zero-point energy, spin–orbit coupling, a Hubbard U or long-range dispersion forces.", "caveats": ["Spin–orbit coupling, which is left out, may narrow this gap. In our tests on 266 insulators with bismuth, pooled over methods from PBE and r²SCAN to hybrids and G₀W₀, it took 0.45 eV off the gap in the median, and up to 1.7."]}, "values": {"volume_Å3_per_atom": 28.32, "density_g_per_cm3": 4.42, "formation_energy_eV_per_atom": -0.394, "band_gap_eV": 2.11, "least_direct_gap_eV": 2.15, "magnetic_order": "none"}, "structure": {"cell": {"a": 23.722, "b": 6.813, "c": 19.382, "beta": 119.78}, "sites": [["Tl", "8f", 0.0018, 0.0626, 0.3728], ["Tl", "8f", 0.1752, 0.496, 0.5284], ["Bi", "8f", 0.1641, 0.4234, 0.7461], ["P", "8f", 0.0493, 0.4522, 0.806], ["P", "8f", 0.1655, 0.0231, 0.1391], ["S", "8f", 0.032, 0.4546, 0.8975], ["S", "8f", 0.0957, 0.2017, 0.8003], ["S", "8f", 0.1033, 0.2107, 0.5903], ["S", "8f", 0.0988, 0.3097, 0.2989], ["S", "8f", 0.1103, 0.2734, 0.1088], ["S", "8f", 0.2169, 0.0194, 0.7618], ["S", "8f", 0.232, 0.035, 0.0996]], "relaxed_in": "PBE", "starting_structure": "a measured one from the Crystallography Open Database", "before_relaxation": {"space_group": "C2/c", "cell": {"a": 22.964, "b": 6.694, "c": 18.472, "beta": 121.2}, "sites": [["Tl", "8f", 0.011, 0.0234, 0.3864], ["Tl", "8f", 0.1819, 0.4988, 0.5269], ["Bi", "8f", 0.1605, 0.4558, 0.7454], ["P", "8f", 0.0488, 0.4824, 0.8112], ["P", "8f", 0.1624, 0.0021, 0.1348], ["S", "8f", 0.0242, 0.4837, 0.8996], ["S", "8f", 0.0985, 0.2295, 0.8104], ["S", "8f", 0.0986, 0.2356, 0.5827], ["S", "8f", 0.1015, 0.2754, 0.3088], ["S", "8f", 0.1048, 0.252, 0.0982], ["S", "8f", 0.2168, 0.0349, 0.7642], ["S", "8f", 0.2305, 0.0085, 0.0931]]}}, "measured": ["Measured at 175 K: a = 22.964 Å, b = 6.694 Å, c = 18.472 Å and β = 121.20° (McGuire et al., Chemistry of Materials, 2005; COD 4000519). The relaxed volume is 11.9% larger. In the measured cell, the relaxed fractional coordinates put the farthest atom 0.35 Å from its measured place."], "notes_on_the_results": {"notes": ["Relaxed Tl₂BiP₂S₇: space group C2/c, 48 atoms in the primitive cell, 28.32 Å³ per atom, 4.42 g/cm³", "Neighbours: Tl1 has 9 S at 3.19 to 3.81 Å [2 more S at 4.54 to 4.59 Å]. Tl2 has 5 S at 3.09 to 3.57 Å [1 more S at 3.87 Å]. Bi has 7 S at 2.78 to 3.10 Å. P1 has 3 S (1 at 2.01, 1 at 2.05 and 1 at 2.06 Å) and 1 P at 2.27 Å. P2 has 4 S at 2.05 to 2.08 Å. S1 has 1 P at 2.01 Å and 3 Tl (1 at 3.09, 1 at 3.35 and 1 at 3.58 Å). S2 and S4 have 1 P at 2.05 to 2.06 Å, 1 Bi at 2.78 to 2.89 Å (P–S–Bi 87 to 90°) and 2 Tl at 3.42 to 3.67 Å. S3 has 1 P at 2.06 Å, 1 Bi at 2.99 Å and 3 Tl (1 at 3.19, 1 at 3.46 and 1 at 3.81 Å). S5 has 1 P at 2.05 Å, 1 Bi at 3.10 Å and 2 Tl at 3.11 and 3.19 Å. S6 has 1 P at 2.08 Å, 2 Bi at 2.97 and 2.98 Å and 1 Tl at 3.57 Å. S7 has 1 P at 2.07 Å, 1 Bi at 2.79 Å (P–S–Bi 92°) and 1 Tl at 3.48 Å. The shortest Bi–P distance is 3.46 Å and Tl–P 3.85 Å.", "DFT ends in this structure both from the starting structure and from a learned potential's guess.", "Formation energy: −0.394 eV per atom, from hcp Tl (space group P6_3/mmc), rhombohedral Bi (space group R-3m), black P (space group Cmce; measured enthalpies usually start from red P or else from white P, which lies higher) and orthorhombic S₈ (space group Fddd).", "Magnetism: no moments survive from a start with parallel spins.", "Band gap (PBE): 2.11 eV, indirect, from a point near k = (1, 0.33, 0) to a point near k = (0.33, 0, 0.33). The least direct gap is 2.15 eV, at a point near k = (0.33, 0, 0.33). Spin–orbit coupling, which is left out, may narrow this gap. In our tests on 266 insulators with bismuth, pooled over methods from PBE and r²SCAN to hybrids and G₀W₀, it took 0.45 eV off the gap in the median, and up to 1.7. Here k is in the reciprocal axes of the conventional cell."]}, "run_times": {"this_calculation": ["The learned potential PET-MAD, first guess at the structure, which DFT may not use (48 atoms): 35 s on 4 vCPUs (AMD EPYC).", "PBE single point, 2 runs (48 atoms, 10 k-points, spin-polarised): 14 s each on 16 vCPUs (AMD EPYC).", "PBE relaxation, 4 runs (48 atoms): from 7 s (5 k-points, 2 steps) to 50 s (10 k-points, 11 steps) on 16 vCPUs (AMD EPYC), summing to 1.9 min.", "PBE single point with band energies, 2 runs (48 atoms, 10 k-points): 23 s (bands at 28 k-points) and 34 s (bands at 40 k-points) on 16 vCPUs (AMD EPYC).", "Together these used 55 vCPU-minutes."]}}